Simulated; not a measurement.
{"formula": "Al8C3N4", "space_group": "R-3m", "property": "dilute substitutional solute", "of": {"solute": "Co"}, "method": {"name": "r²SCAN supercell, relaxed in a fixed cell and corrected for its strain", "program": "dft", "known_error": "In pure non-magnetic metals, plain r²SCAN missed 22 measured heats of solution by 0.13 eV on average and up to 0.5, 32 changes of volume by 0.6 Å³ and up to 3.8, with transition metals' the worst, and 18 bindings with a vacancy by 0.07 eV and up to 0.2, and all three heats at saturation were 0.3 to 0.7 eV too high; no compound was checked."}, "notes": ["One atom of Co took the place of one of Al or C or N in a supercell of 105 atoms that repeats every 8.5 Å, and the atoms were relaxed in the fixed cell. Each of eight unlike sites was calculated.", "An element's sites are numbered in the order in which the structure lists them."], "caution": "Some of these results are doubtful; see the notes after them.", "values": {"heat_of_solution_from_its_element_eV": null, "heat_of_solution_at_saturation_eV": null, "change_of_volume_Å3_per_solute_atom": null}, "structure": {"cell": {"a": 3.213, "c": 55.348}, "sites": [["Al", "6c", 0, 0, 0.0627], ["Al", "6c", 0, 0, 0.1501], ["Al", "6c", 0, 0, 0.2252], ["Al", "6c", 0, 0, 0.3158], ["C", "3a", 0, 0, 0], ["C", "6c", 0, 0, 0.1901], ["N", "6c", 0, 0, 0.0958], ["N", "6c", 0, 0, 0.2826]], "relaxed_in": "r²SCAN", "starting_structure": "a measured one from the Crystallography Open Database"}, "ground_state": {"method": "r²SCAN", "program": "dft", "energy_above_hull_meV_per_atom": 116, "magnetic_order": "none"}, "notes_on_the_results": {"notes": ["With the Co on Al4, a check fails. It seems to shift the Fermi level of so small a supercell, which can make its energy far too high. So the numbers below are only as calculated, and none counts as a value.", "Its heat of solution on Al4 is −0.65 eV, counted from ferromagnetic fcc Co (space group Fm-3m, lower in r²SCAN than its usual form), so dissolving it gives off heat. By these energies the host lies above a mixture of other phases, and so can't grow in equilibrium. The conditions that those would set stand in for its growth, and of them the one that favours the solute most is taken, with a chemical potential, counted from the element at 0 K, of −0.39 eV for Al, in equilibrium with elemental C and solid Al₄C₃ from the Materials Project. The heat would be 1.48 eV on Al2, 1.94 eV on C2, 2.05 eV on N1, 2.45 eV on C1, 2.47 eV on Al1, 3.10 eV on N2 and 3.33 eV on Al3, in the growth that favours each. So those differences needn't be site preferences. The Co prefers the site of Al4 to that of N1 by 3.08 eV where the host is grown poorest in Al, and the site of Al4 to that of C2 by 2.20 eV where it is poorest in C or N. At saturation the heat on Al4 is 0.04 eV, with chemical potentials, counted from the elements at 0 K, of −0.69 eV for Co and −0.39 eV for Al, in equilibrium with elemental C, solid Al₄C₃ from the Materials Project and solid CoAl from the Materials Project. The higher the heat at saturation, the less dissolves. The host lies 116 meV per atom above its competing phases of other formulas, and is taken as level with them for the chemical potentials, which is a convention: setting them by the host and some of those phases could move a heat by many times that much. r²SCAN puts the magnetic metal Co too low in energy beside many of its compounds, so a heat that is counted from it may be some tenths of an eV too high, above all where the solute loses its moment.", "With the Co on Al4, relaxing moves the nearest atoms: 1 N by 0.10 Å outwards; 3 C by 0.14 Å outwards. The Co ends 0.03 Å off the site, and as nearest neighbours has 1 N at 1.96 Å and 3 C at 2.22 Å. By the cell's stress and the host's bulk modulus, each atom of Co would shrink the crystal by 1.8 Å³, or 16% of a mean atom's volume. The Co has a moment of 1.72 μB. A real solute's may fluctuate or be screened, which this calculation can't show, and its size and heat depend on it. The cell has a net moment of 2.00 μB, along the solute's.", "On Al2 the Co would change the volume by −6.0 Å³, has next to no moment, and has 4 C at 1.82 to 1.99 Å.", "With the Co on C2 or N1 or C1, a check fails. It seems to shift the Fermi level of so small a supercell, which can make its energy far too high. That bears only on a much dearer site's figure.", "No site between the atoms was calculated. Each cell was relaxed again after the Co had been pushed 0.3 Å off its place, so that no symmetry could hold it. That lowered the cell's energy by 0.10 eV for the lone Co on C1, and the results above are for that form. A lower form may still have been missed. Zero-point motion and the entropy of vibrations are left out."]}, "run_times": {"this_property": ["Choice of a supercell: 1 s on 16 vCPUs (AMD EPYC).", "r²SCAN single point (15 atoms, 1,029 k-points): 22 s on 16 vCPUs (AMD EPYC).", "r²SCAN single point, 20 runs: from 18 s (15 atoms, 1,029 k-points) to 10 min (105 atoms, 147 k-points, spin-polarised) on 16 vCPUs (AMD EPYC), summing to 84 min.", "r²SCAN relaxation in a fixed cell, 38 runs (105 atoms, 24 k-points): from 41 s (5 steps) to 5.3 min (spin-polarised, 14 steps) on 16 vCPUs (AMD EPYC), summing to 84 min.", "Together these used 45 vCPU-hours.", "Its runs, timed or not, include those on the perfect crystal, but not any shared ones behind its elements' energies and its competing phases."]}}